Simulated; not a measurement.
{"material": "amorphous SiO₂/largely crystalline HfO₂ with an oxide layer of 50% Ce and 50% Dy", "family": "dipole layers between amorphous silica and largely crystalline hafnia", "design": {"dopant": "Ce", "codopant": "Dy", "share": 50}, "added_cations_1e14_per_cm2": {"Ce": 3.63, "Dy": 3.63}, "method": "Learned potentials made this structure. NEP89 quenched the two films, and PET-MAD relaxed them, and then, with every mass set to 25 u, melted the middle of the stack at 5000 K, held it at 3200 K for 4.5 ps, cooled it to 1400 K in 9 ps and then to 100 K, and relaxed it. r²SCAN in our DFT code at 500 eV (PAW, Γ point, dipole correction) then relaxed it for up to 12 steps, towards 0.12 eV/Å. Atoms tagged 0 stayed where the potentials put them, and those tagged 2 moved as one body. The undoped stacks' and crystalline oxides' values were calculated beforehand in our DFT code, with the same PAW files. A threshold shift is the vacuum step of a blank, which is the same stack with a layer of HfO₂, less this stack's. The learned potential is poor for open 4f shells, so it melted Y in place of Dy, and only the DFT relaxation tells the two apart. There Dy is trivalent, with its 4f electrons held in the core, so their levels are left out of the gap.", "check_against_measurements": "This method missed its check: for six elements, differences between mean shifts were 0.32 V off, where 0.25 was allowed and predicting no change gives 0.44. That supports a large change's direction, and not its size. The other quantities are unchecked. No measured shift was compared for Ce. Measured with Dy alone, in other stacks: about −0.25 V from a 1 nm cap, of which an unknown share reached the interface (Van Elshocht et al., Journal of Vacuum Science and Technology B 27, 209, 2009).", "limits": "There is no silicon channel, gate metal or fixed charge, and the layer was put at the interface by hand. The potentials have no explicit long-range electrostatics. PET-MAD's energies favour large dipoles more than r²SCAN's do, so it probably exaggerates differences between layers. The slab's free faces can set its gap. The melt's height is fixed by an assumed volume for each oxide, which the added thickness mostly repeats.", "note": "This is one small glass. Its step scatters from glass to glass by 0.6 to 1.2 V, depending on the layer, so only the mean of many is a prediction. A state's shares are as our DFT code divides it among the atoms, and another division would give other shares.", "caution": "Some of these results are doubtful; see the notes after them.", "zero_of_the_shifts": "The blank only adds HfO₂ to HfO₂, which should shift nothing, yet its vacuum step lies 0.26 ± 0.05 V from that of the stack with no layer, for an unknown cause. So the zero of these shifts is unsure by about that much, and those from the blank were mostly more negative than the measured ones.", "threshold_shift_of_all_cells_V": {"mean": -0.493, "standard_error": 0.064, "cells": 121, "mean_from_the_stack_with_no_layer": -0.224}, "r2SCAN": {"vacuum_step_hafnia_less_silica_eV": -1.062, "slab_gap_eV": 1.524, "highest_filled_state_shares": {"Si": 0.0, "O": 0.94, "Hf": 0.03, "Ce": 0.02, "Dy": 0.01}, "lowest_empty_state_shares": {"Si": 0.0, "O": 0.03, "Hf": 0.0, "Ce": 0.97, "Dy": 0.0}, "threshold_shift_V": -0.334, "largest_force_left_eV_per_angstrom": 0.108, "dopants": {"Ce": {"effective_coordination_number": 4.82, "oxygen_bond_angstrom": 2.221, "share_of_its_oxygens_on_Si": 0.33, "share_of_its_oxygens_on_Hf": 0.61}, "Dy": {"effective_coordination_number": 5.6, "oxygen_bond_angstrom": 2.283, "share_of_its_oxygens_on_Si": 0.25, "share_of_its_oxygens_on_Hf": 0.75}}, "Si_O_Si_bridges": 43, "oxygens_on_one_Si": 10, "O_O_bonds": 0}, "structure_from_the_learned_potentials": {"cell_angstrom": [10.5, 10.5, 29.0], "elements": "Si O O Si O O O O O O O O O O Si O O O O Si O Si O Si O O O Si O O Si O Si Si O O O O O Si O O Si Si Si Si Si O O O O O O Si Si O O O Si Si Si Si O O O O O O Si Si O O O O Hf O O Hf Hf O O Hf O O O O O Hf Hf O O Hf Hf O O Hf O O O O O Hf O O O Hf Hf Hf O O Hf O O O Hf O O O O O O O O Hf O Hf Hf Hf Hf O O O O O O O O Hf Hf Hf Hf O O O O O Ce O O Ce O O O Ce Ce O Dy O O O Dy O Dy O Dy O", "tags": "1001111100110100100000001010110110011001000101000001100100111100111110012212212222211111122211212111212122211212122211221122112121112212122211111111111111111111111111", "positions_angstrom": [[5.568, 5.182, 9.768], [6.033, 1.217, 6.176], [3.886, 8.082, 8.492], [3.537, 3.139, 10.991], [4.747, 1.687, 14.263], [10.002, 8.018, 11.059], [10.144, 10.478, 9.91], [6.84, 4.272, 10.201], [4.447, 2.524, 7.903], [1.002, 2.716, 5.14], [4.714, 2.313, 11.713], [7.875, 1.893, 10.858], [8.086, 0.843, 7.862], [1.516, 7.754, 9.619], [3.244, 1.565, 8.433], [6.092, 9.52, 7.708], [0.724, 3.126, 14.252], [9.304, 9.105, 7.911], [6.905, 5.936, 5.905], [1.547, 9.244, 5.743], [5.449, 5.414, 8.155], [9.769, 4.477, 8.372], [0.288, 3.91, 7.272], [2.596, 6.413, 5.866], [6.228, 8.288, 12.541], [10.462, 9.365, 5.464], [7.668, 9.986, 10.062], [6.982, 0.121, 6.879], [3.373, 10.142, 13.828], [4.183, 4.467, 10.314], [2.14, 1.703, 5.754], [8.991, 4.012, 11.905], [6.074, 8.375, 14.173], [4.805, 9.402, 8.68], [7.857, 9.764, 5.81], [9.102, 3.352, 9.263], [4.783, 7.562, 14.727], [8.753, 5.523, 7.682], [1.642, 5.239, 5.268], [5.698, 1.969, 12.946], [5.622, 3.816, 6.004], [9.032, 7.354, 5.847], [8.516, 5.862, 6.118], [7.689, 0.404, 11.428], [4.952, 2.414, 6.352], [4.494, 0.191, 14.888], [9.152, 8.893, 6.276], [4.192, 6.049, 5.847], [2.104, 0.169, 5.202], [2.278, 7.878, 5.161], [9.487, 4.816, 5.257], [2.872, 2.102, 9.902], [1.037, 9.948, 12.258], [5.515, 5.344, 6.519], [2.284, 7.912, 8.244], [5.214, 9.269, 10.249], [2.138, 6.531, 7.421], [2.01, 1.713, 7.39], [8.828, 10.284, 8.932], [10.224, 9.63, 11.356], [0.487, 6.806, 10.453], [8.194, 3.453, 10.629], [3.814, 0.082, 8.27], [1.738, 9.137, 7.347], [10.46, 5.57, 9.514], [4.031, 0.096, 16.402], [5.949, 9.939, 14.737], [6.448, 0.589, 12.449], [5.275, 7.972, 11.246], [0.465, 4.179, 5.682], [3.65, 2.209, 5.405], [5.759, 6.639, 10.461], [7.219, 10.012, 23.794], [1.971, 3.0, 23.811], [7.153, 8.194, 19.606], [1.971, 10.005, 23.799], [4.414, 6.497, 23.86], [1.513, 4.613, 19.527], [5.843, 3.001, 22.32], [9.658, 3.004, 23.857], [7.218, 3.008, 23.788], [0.598, 10.006, 22.328], [9.66, 6.508, 23.851], [2.372, 3.324, 12.119], [6.777, 0.505, 17.666], [5.955, 9.887, 20.18], [6.11, 3.23, 20.196], [4.787, 5.031, 19.182], [7.991, 4.481, 19.81], [1.97, 6.508, 23.81], [4.414, 2.995, 23.855], [0.6, 3.007, 22.336], [1.27, 4.822, 13.21], [0.84, 2.7, 20.16], [9.983, 4.755, 22.042], [4.575, 9.869, 18.228], [2.007, 8.253, 21.848], [9.882, 9.319, 15.819], [0.774, 10.088, 20.312], [5.763, 8.258, 18.08], [7.255, 8.255, 21.843], [9.85, 6.802, 18.594], [9.982, 8.257, 22.036], [5.717, 6.545, 20.224], [2.01, 4.758, 21.855], [8.513, 8.256, 23.425], [3.263, 1.248, 23.433], [6.716, 1.253, 19.597], [1.757, 8.279, 15.414], [7.257, 4.763, 21.839], [2.807, 1.487, 19.788], [4.414, 9.998, 23.858], [8.387, 6.57, 20.046], [9.66, 10.006, 23.851], [8.51, 1.256, 23.422], [7.254, 1.256, 21.836], [0.479, 8.538, 18.376], [6.79, 4.972, 18.355], [9.982, 1.259, 22.038], [4.727, 1.249, 22.036], [3.317, 9.9, 19.888], [2.42, 5.816, 14.415], [4.732, 4.752, 22.045], [3.262, 8.247, 23.433], [8.492, 2.405, 19.556], [2.037, 8.318, 19.67], [8.51, 4.755, 23.425], [1.222, 9.758, 16.798], [5.844, 10.001, 22.325], [3.326, 3.558, 19.665], [9.885, 4.73, 18.953], [2.93, 6.205, 19.172], [2.007, 1.26, 21.848], [4.73, 8.249, 22.042], [0.249, 6.327, 16.854], [7.22, 6.507, 23.804], [8.409, 10.118, 19.695], [0.601, 6.506, 22.333], [5.849, 6.502, 22.33], [3.266, 4.749, 23.438], [9.913, 0.886, 19.564], [0.734, 6.591, 20.2], [4.692, 1.322, 18.985], [1.875, 0.999, 18.115], [8.965, 10.269, 12.24], [3.792, 7.716, 11.825], [0.588, 2.571, 16.538], [7.407, 7.942, 14.972], [2.895, 8.602, 17.761], [8.226, 0.081, 16.206], [9.984, 0.723, 17.574], [1.372, 0.84, 15.448], [4.536, 5.526, 17.243], [8.57, 3.889, 14.142], [2.626, 7.986, 13.498], [7.971, 5.343, 15.518], [9.468, 7.12, 15.305], [1.276, 6.24, 11.758], [8.231, 7.676, 17.734], [1.684, 4.142, 17.511], [1.785, 1.245, 13.369], [10.065, 5.615, 13.869], [2.546, 6.366, 16.692], [8.926, 2.09, 15.544], [6.422, 6.517, 16.664], [6.695, 3.139, 13.35]]}, "structure_after_r2SCAN": {"cell_angstrom": [10.5, 10.5, 29.0], "elements": "Si O O Si O O O O O O O O O O Si O O O O Si O Si O Si O O O Si O O Si O Si Si O O O O O Si O O Si Si Si Si Si O O O O O O Si Si O O O Si Si Si Si O O O O O O Si Si O O O O Hf O O Hf Hf O O Hf O O O O O Hf Hf O O Hf Hf O O Hf O O O O O Hf O O O Hf Hf Hf O O Hf O O O Hf O O O O O O O O Hf O Hf Hf Hf Hf O O O O O O O O Hf Hf Hf Hf O O O O O Ce O O Ce O O O Ce Ce O Dy O O O Dy O Dy O Dy O", "tags": "1001111100110100100000001010110110011001000101000001100100111100111110012212212222211111122211212111212122211212122211221122112121112212122211111111111111111111111111", "positions_angstrom": [[5.533, 5.123, 9.747], [6.033, 1.217, 6.176], [3.886, 8.082, 8.492], [3.476, 3.096, 10.948], [4.55, 1.527, 14.146], [9.884, 7.958, 10.962], [10.094, 10.481, 9.901], [6.778, 4.169, 10.139], [4.447, 2.524, 7.903], [1.002, 2.716, 5.14], [4.622, 2.185, 11.609], [7.774, 1.792, 10.75], [8.086, 0.843, 7.862], [1.48, 7.746, 9.604], [3.244, 1.565, 8.433], [6.092, 9.52, 7.708], [0.502, 2.937, 14.07], [9.304, 9.105, 7.911], [6.905, 5.936, 5.905], [1.547, 9.244, 5.743], [5.449, 5.414, 8.155], [9.769, 4.477, 8.372], [0.288, 3.91, 7.272], [2.596, 6.413, 5.866], [6.141, 8.194, 12.45], [10.462, 9.365, 5.464], [7.636, 9.889, 10.009], [6.982, 0.121, 6.879], [3.225, 9.967, 13.602], [4.142, 4.427, 10.301], [2.14, 1.703, 5.754], [8.934, 3.87, 11.792], [5.887, 8.225, 14.051], [4.805, 9.402, 8.68], [7.857, 9.764, 5.81], [9.068, 3.304, 9.179], [4.591, 7.385, 14.528], [8.753, 5.523, 7.682], [1.642, 5.239, 5.268], [5.555, 1.849, 12.871], [5.622, 3.816, 6.004], [9.032, 7.354, 5.847], [8.516, 5.862, 6.118], [7.6, 0.32, 11.363], [4.952, 2.414, 6.352], [4.276, 0.01, 14.717], [9.152, 8.893, 6.276], [4.192, 6.049, 5.847], [2.104, 0.169, 5.202], [2.278, 7.878, 5.161], [9.487, 4.816, 5.257], [2.784, 2.087, 9.866], [0.952, 9.812, 12.154], [5.515, 5.344, 6.519], [2.284, 7.912, 8.244], [5.2, 9.247, 10.242], [2.138, 6.531, 7.421], [2.01, 1.713, 7.39], [8.799, 10.27, 8.914], [10.12, 9.558, 11.289], [0.436, 6.793, 10.408], [8.131, 3.343, 10.516], [3.814, 0.082, 8.27], [1.738, 9.137, 7.347], [10.453, 5.528, 9.505], [3.712, -0.179, 16.18], [5.736, 9.78, 14.603], [6.377, 0.502, 12.404], [5.198, 7.892, 11.158], [0.465, 4.179, 5.682], [3.65, 2.209, 5.405], [5.77, 6.57, 10.428], [6.789, 9.655, 23.467], [1.541, 2.644, 23.484], [6.811, 7.862, 19.302], [1.541, 9.648, 23.472], [3.984, 6.141, 23.533], [1.15, 4.282, 19.261], [5.413, 2.644, 21.993], [9.228, 2.648, 23.53], [6.788, 2.651, 23.46], [0.168, 9.649, 22.0], [9.23, 6.151, 23.524], [2.3, 3.259, 12.052], [6.443, 0.254, 17.356], [5.564, 9.543, 19.842], [5.706, 2.912, 19.86], [4.43, 4.674, 18.868], [7.613, 4.152, 19.506], [1.541, 6.151, 23.483], [3.984, 2.639, 23.528], [0.17, 2.65, 22.009], [1.08, 4.655, 13.071], [0.45, 2.34, 19.816], [9.553, 4.399, 21.715], [4.222, 9.517, 17.994], [1.577, 7.896, 21.521], [9.608, 9.121, 15.536], [0.362, 9.736, 19.981], [5.444, 7.94, 17.768], [6.825, 7.898, 21.516], [9.501, 6.443, 18.304], [9.552, 7.9, 21.709], [5.341, 6.184, 19.892], [1.58, 4.401, 21.528], [8.083, 7.899, 23.098], [2.833, 0.891, 23.106], [6.321, 0.943, 19.292], [1.426, 7.999, 15.147], [6.827, 4.406, 21.512], [2.441, 1.152, 19.509], [3.984, 9.641, 23.531], [8.024, 6.217, 19.758], [9.23, 9.649, 23.524], [8.08, 0.899, 23.095], [6.824, 0.9, 21.509], [0.147, 8.19, 18.039], [6.452, 4.635, 18.023], [9.552, 0.902, 21.711], [4.297, 0.892, 21.709], [2.927, 9.563, 19.628], [2.271, 5.599, 14.241], [4.302, 4.395, 21.718], [2.833, 7.891, 23.106], [8.098, 2.079, 19.258], [1.659, 7.981, 19.382], [8.08, 4.399, 23.098], [0.937, 9.491, 16.542], [5.414, 9.645, 21.998], [2.943, 3.212, 19.379], [9.527, 4.37, 18.647], [2.561, 5.862, 18.894], [1.577, 0.904, 21.521], [4.3, 7.893, 21.715], [-0.056, 5.972, 16.606], [6.79, 6.15, 23.477], [8.016, 9.778, 19.359], [0.171, 6.15, 22.006], [5.419, 6.145, 22.003], [2.836, 4.392, 23.111], [9.505, 0.566, 19.302], [0.357, 6.253, 19.894], [4.317, 0.986, 18.703], [1.581, 0.68, 17.798], [8.876, 10.202, 12.192], [3.698, 7.603, 11.651], [0.316, 2.281, 16.317], [7.188, 7.801, 14.873], [2.572, 8.277, 17.487], [7.947, -0.149, 15.961], [9.688, 0.437, 17.318], [1.102, 0.579, 15.175], [4.197, 5.217, 16.954], [8.425, 3.721, 13.987], [2.499, 7.776, 13.329], [7.749, 5.183, 15.289], [9.234, 6.937, 15.113], [1.186, 6.214, 11.73], [7.918, 7.358, 17.462], [1.399, 3.84, 17.235], [1.684, 1.095, 13.187], [9.878, 5.455, 13.699], [2.218, 6.084, 16.482], [8.697, 1.908, 15.363], [6.104, 6.214, 16.393], [6.503, 3.05, 13.281]]}, "notes_on_the_results": {"known_limit": "Where our DFT code holds a lanthanide's 4f shell in the core, it uses pslibrary's PAW files with an added f projector. That projector was set by agreement with VASP, so a repeat in VASP isn't wholly independent. "}, "run_times": ["melt and quench of 2 cells with the learned potential PET-MAD, 64 runs (166 atoms): 2,069 to 6,482 s each on 4 vCPUs (AMD EPYC, Intel Xeon).", "r²SCAN relaxation in our DFT code, 128 runs (166 atoms): 449 to 12,205 s each on 16 vCPUs (AMD EPYC, Intel Xeon).", "HSE06 single point in our DFT code, 3 runs (166 atoms): 586 to 864 s each on 16 vCPUs (AMD EPYC, Intel Xeon)."]}